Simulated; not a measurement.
{"molecule": "Co(tmeda)", "what": "How (tetramethylethylenediamine)cobalt ionises, takes up an electron and breaks into ions, in the gas", "formula": "C6H16CoN2", "ligands": {"tmeda": "tetramethylethylenediamine"}, "about": "Each species is calculated as one molecule in vacuum, in its lowest form found. Molecules are chosen to fill series, and some have never been made.", "series": ["The ions of CoL (L neutral), in the gas", "The ions of CoClₙ(tmeda), in the gas", "Ions by the loss of L from CoL (L neutral), in the gas", "Ions by the loss of tmeda from CoClₙ(tmeda), in the gas"], "method": {"program": "PySCF 2.15.1, with density fitting. Our own code converges most of its orbitals, by direct minimisation, moves the atoms, and does some of its sums in a faster order.", "structures": "Relaxed in ωB97X-D3(BJ) and def2-TZVP (def2-SVP on C and H past 12 atoms), with core potentials beyond Kr, and with diffuse s and p functions for an anion. Differences of its forces gave the harmonic vibrations. Hirshfeld's charges and spins rest on spherical, spin-restricted Hartree–Fock atoms in their ground configurations, with fractional fillings.", "search": "A neutral's shapes, conformers and spins were searched with the learned potential OrbMol-v2, and then with DFT. Each ion was relaxed in its likely spins, first in def2-SVP, from the neutral's structure, from forms that the potential proposed and, with up to 8 atoms, from stretched and bent ones. It's the lowest form that any start reached, even if its bonds changed. Other isomers weren't searched for, and may lie lower. For tmeda⁺, a low form with other bonds that the search had passed over was then tried in ωB97M-V. Whatever its spin, such a further form is given only if, with the shared terms, it's over 0.05 eV below the first in ωB97M-V, and below it in another functional too.", "energies": "Differences of single points on those structures, with all electrons and scalar relativity (X2C), in x2c-TZVPPall with diffuse s, p and d functions (on H, x2c-TZVPall with a diffuse s). Each electronic state is the lowest found in ωB97X-D3(BJ), and the other methods start from it. Open shells are unrestricted, and so is a singlet where that was found to lower it. The main method is ωB97M-V, whose VV10 term is added after convergence, and B2GP-PLYP is a double hybrid. Each species has the spin that is lowest in ωB97M-V, unless all three other functionals put another lower. PBE0, and r²SCAN more so, tend to spread a hole or an extra electron too widely, which makes such ions too stable. An anion counts only if it holds its electron, in ωB97M-V and at its own structure, since the energy of one that doesn't depends on the basis.", "shared_terms": "Every method's value includes the same spin–orbit shift, from two-component X2C with Boettger's screening, in a split-valence basis, with 30% exact and 70% non-collinear Slater exchange, whose spin part is scaled where a transition metal's spin would otherwise change. In tests that scaling itself lowered a state by up to 0.14 eV (2% of an ionisation energy), and which states had it isn't recorded. The shift can also miss much of a degenerate level's lowering, which matters most in small radicals of heavy metals. Adiabatic values and thresholds are for 0 K, with the same unscaled zero-point energies. Vertical ones have none. An affinity is positive where the anion lies below the neutral.", "neutrals_whose_search_was_refined_in_PBE0-D3(BJ)_in_dft": ["Co(tmeda)", "tmeda"]}, "checks_against_measurements": ["On 24 measured vertical ionisation energies of transition metals' compounds (d⁰ and d¹⁰ halides and oxides, metallocenes and two carbonyls), ωB97M-V is off by a mean of 0.22 eV (2.3%), which passes the limit of 5% that was set beforehand, as do its trends. It had no case like this one, so this counts as unchecked.", "On 23 measured adiabatic ionisation energies of transition metals' compounds (small oxides, carbonyls, Cp compounds and three monofluorides), ωB97M-V is off by a mean of 0.22 eV (2.9%), which passes the limit of 5% that was set beforehand, as do its trends. It had no case like this one, so this counts as unchecked.", "On 36 measured adiabatic electron affinities of transition metals' compounds (mostly oxides and carbonyls, with only two halides), ωB97M-V is off by a mean of 0.20 eV (9.8%), which passes the limit of 12% that was set beforehand, as do its trends. It had no case like this one, so this counts as unchecked.", "On 14 measured vertical detachment energies (two thirds of them of metal halides' closed-shell anions), ωB97M-V is off by a mean of 0.13 eV (2.7%), but that is too few to judge. It gave no value for 1 more. Its mean signed error is -2.0%, and its largest is 0.22 eV. Its differences between related molecules are 17% off, and 5 of the 5 that are clearly not zero have the right sign. The other methods' mean errors are PBE0-D3(BJ) 11.1% on 14, r²SCAN-D4 15.0% on 14, B2GP-PLYP-D3(BJ) 5.4% on 14, CCSD(T) 1.2% on 14.", "On 16 measured thresholds of dissociative ionisation (of halomethanes, three hydrides and three carbonyls), ωB97M-V is off by a mean of 0.25 eV (2.1%), which passes the limit of 3% that was set beforehand, as do its trends. It had no case like this one, so this counts as unchecked.", "Vertical affinities and the other thresholds have no check of their own."], "check_of_the_search": "120 of these molecules, of up to 25 atoms, were drawn at random and calculated again from other starts, with twice the search. Of 63 main-group ones, 59 kept their ionisation energies and adiabatic affinity within 0.05 eV (about 0.5% of an ionisation energy), and in 1 a value changed by over 0.2 eV or only one search found the ion. Of 57 with a transition metal, 54 kept their ionisation energies and adiabatic affinity within 0.05 eV (about 0.5% of an ionisation energy), and in none a value changed by over 0.2 eV or only one search found the ion.", "check_in_a_second_code": "Psi4 1.11 repeated ωB97M-V's single points for 56 small molecules drawn at random, from its own first guess and with no search for the electronic state. Of 99 adiabatic ionisation energies and affinities, 88 agree within 0.02 eV (about 0.2% of an ionisation energy, or 1% of an affinity), and 9 differ by over 0.1 eV. In 8 of those Psi4's total energies are the higher, as they would be if it stopped in a higher state. The median difference is 0.3 meV. ", "doubts": ["Some of these results are doubtful; see the notes after them."], "ionisation": {"vertical_ionisation_energy": {"eV": {"ωB97M-V": 4.46, "PBE0-D3(BJ)": 4.58, "r²SCAN-D4": 4.87, "B2GP-PLYP-D3(BJ)": 4.06}, "agreement": "They agree on its sign, and span 0.81 eV (18% of ωB97M-V's).", "of_which_eV": {"spin–orbit": -0.04}}, "adiabatic_ionisation_energy": {"eV": {"ωB97M-V": 4.28, "PBE0-D3(BJ)": 4.38, "r²SCAN-D4": 4.59, "B2GP-PLYP-D3(BJ)": 3.83}, "agreement": "They agree on its sign, and span 0.76 eV (18% of ωB97M-V's).", "of_which_eV": {"zero-point": 0.05, "spin–orbit": 0.0}}, "the_ion's_relaxation_from_the_neutral's_structure_in_ωB97M-V_eV": -0.27, "the_orbital_that_is_emptied_in_ωB97M-V": {"percent_on": {"Co 4s": 75, "N 2p": 6, "beyond the free atoms' filled and partly filled shells": 12}, "rms_radius_Å": 2.0, "without_that_electron_it_is_a": "triplet"}}, "attachment": {"adiabatic_electron_affinity": {"the_ion_is": "loosely held pieces", "eV": {"ωB97M-V": 0.16, "PBE0-D3(BJ)": 0.17, "r²SCAN-D4": 0.03, "B2GP-PLYP-D3(BJ)": 0.48}, "agreement": "They leave its sign open, as one is within 0.05 eV of zero, and span 0.45 eV (281% of ωB97M-V's).", "of_which_eV": {"zero-point": 0.07, "spin–orbit": 0.0}}, "anion's_vertical_detachment_energy": {"the_ion_is": "loosely held pieces", "eV": {"ωB97M-V": 0.68, "PBE0-D3(BJ)": 0.85, "r²SCAN-D4": 1.11, "B2GP-PLYP-D3(BJ)": 0.82}, "agreement": "They agree on its sign, and span 0.43 eV (63% of ωB97M-V's).", "of_which_eV": {"spin–orbit": 0.0}}, "the_extra_electron's_orbital_in_the_relaxed_anion_in_ωB97M-V": {"percent_on": {"Co 3d": 98}, "rms_radius_Å": 0.8, "without_that_electron_it_is_a": "quartet"}, "notes": ["At the neutral's structure, Co(tmeda)⁻ isn't bound in these calculations, so no vertical affinity is given.", "Co(tmeda)⁻ has 2 stretched or broken Co–N bonds (4.63, 5.27 Å). Without the long bonds, its pieces are Co (Hirshfeld charge -0.81) and C6H16N2 (Hirshfeld charge -0.19).", "A spectrum is unlikely to show the adiabatic value, since that form is so unlike the neutral, and a barrier may lie between them.", "With its dipole of 6.3 D in ωB97M-V, the neutral probably does hold an electron at its own structure, in a diffuse orbital, by up to a few tenths of an eV."]}, "breaking": {"a_threshold_is": "The least energy that an electron has to bring, for two parts at rest in their lowest forms. An ion can appear later than that, since no barrier or rate of breaking is calculated, and attachment happens only at the molecule's resonances, which aren't calculated either. A negative threshold means that the step gives out energy. To break a bond into neutrals or an ion pair, an electron usually has to excite the molecule first, which can take several eV more than the energy given. Only the breaks that are listed were calculated, and another, such as one within a ligand or the loss of H2 or HX, may need less.", "breaks": [{"parts": [{"species": "Co", "name": "cobalt atom", "spins": {"Co": "quartet", "Co⁺": "triplet", "Co⁻": "triplet"}, "in_ωB97M-V_eV": {"adiabatic ionisation energy": 7.25, "adiabatic electron affinity": 1.0}}, {"species": "tmeda", "name": "tetramethylethylenediamine", "spins": {"tmeda": "singlet", "tmeda⁺": "doublet"}, "in_ωB97M-V_eV": {"adiabatic ionisation energy": 7.19}, "notes": ["No form of tmeda⁻ was found that holds its electron and lies less than 1 eV above tmeda, in ωB97X-D3(BJ) and without zero-point energy."]}], "thresholds": [{"bond dissociation energy at 0 K": "Co(tmeda) → Co + tmeda", "eV": {"ωB97M-V": 1.08, "PBE0-D3(BJ)": 0.97, "r²SCAN-D4": 1.18, "B2GP-PLYP-D3(BJ)": 0.65}, "agreement": "They agree on its sign, and span 0.53 eV (49% of ωB97M-V's).", "of_which_eV": {"zero-point": -0.06, "spin–orbit": 0.0}}, {"dissociative ionisation": "e⁻ + Co(tmeda) → Co⁺ + tmeda + 2 e⁻", "eV": {"ωB97M-V": 8.33, "PBE0-D3(BJ)": 8.6, "r²SCAN-D4": 9.16, "B2GP-PLYP-D3(BJ)": 8.06}, "agreement": "They agree on its sign, and span 1.10 eV (13% of ωB97M-V's).", "of_which_eV": {"zero-point": -0.06, "spin–orbit": -0.06}, "dissociation_energy_of_Co(tmeda)⁺_into_these_in_ωB97M-V_eV": 4.05}, {"dissociative ionisation": "e⁻ + Co(tmeda) → Co + tmeda⁺ + 2 e⁻", "eV": {"ωB97M-V": 8.27, "PBE0-D3(BJ)": 7.77, "r²SCAN-D4": 7.78, "B2GP-PLYP-D3(BJ)": 7.6}, "agreement": "They agree on its sign, and span 0.67 eV (8% of ωB97M-V's).", "of_which_eV": {"zero-point": -0.09, "spin–orbit": 0.0}, "dissociation_energy_of_Co(tmeda)⁺_into_these_in_ωB97M-V_eV": 3.99}, {"dissociative attachment": "e⁻ + Co(tmeda) → Co⁻ + tmeda", "eV": {"ωB97M-V": 0.08, "PBE0-D3(BJ)": 0.11, "r²SCAN-D4": 0.27, "B2GP-PLYP-D3(BJ)": -0.22}, "agreement": "They disagree on its sign, and span 0.49 eV (612% of ωB97M-V's).", "of_which_eV": {"zero-point": -0.06, "spin–orbit": 0.0}, "dissociation_energy_of_Co(tmeda)⁻_into_these_in_ωB97M-V_eV": 0.24}, {"ion pair": "e⁻ + Co(tmeda) → Co⁻ + tmeda⁺ + e⁻", "eV": {"ωB97M-V": 7.27, "PBE0-D3(BJ)": 6.9, "r²SCAN-D4": 6.87, "B2GP-PLYP-D3(BJ)": 6.74}, "agreement": "They agree on its sign, and span 0.53 eV (7% of ωB97M-V's).", "of_which_eV": {"zero-point": -0.09, "spin–orbit": 0.0}}]}], "notes": ["In ωB97M-V the lowest dissociative ionisation here is e⁻ + Co(tmeda) → Co + tmeda⁺ + 2 e⁻, at 8.27 eV. It's the lowest in the other methods too."]}, "structures": [{"species": "Co(tmeda)", "spin": "quartet", "⟨S²⟩_in_ωB97M-V": 3.77, "spins_relaxed": ["doublet", "quartet"], "electronic_energies_of_other_low_spins_over_this_one_eV": {"doublet": {"ωB97M-V": 0.11, "PBE0-D3(BJ)": 0.21, "r²SCAN-D4": 0.27, "B2GP-PLYP-D3(BJ)": -0.25, "note": "This is a mixture of spins (⟨S²⟩ is 1.68 in ωB97M-V), so the pure doublet's gap may differ much."}}, "in_ωB97X-D3(BJ)": {"parts": [{"part": "Co", "count": 1, "Hirshfeld_charge_e": -0.31, "Hirshfeld_spin": 2.82}, {"part": "tmeda", "count": 1, "distances_Å": {"Co–N": [2.222, 2.235]}, "Hirshfeld_charge_e": 0.31, "Hirshfeld_spin": 0.18}], "angles_degrees": {"N–Co–N": [81]}, "zero_point_energy_eV": 6.165, "atoms_Å": "Co 0.000 0.000 0.000; C -0.170 -2.928 -0.380; N 0.543 -1.861 -1.086; C 1.983 -2.119 -1.062; C 0.061 -1.700 -2.462; C -1.300 -1.019 -2.505; N -1.280 0.273 -1.811; C -0.613 1.306 -2.606; C -2.634 0.704 -1.463; H -0.037 -3.910 -0.878; H -1.244 -2.701 -0.323; H 0.209 -2.993 0.649; H 2.514 -1.283 -1.540; H 2.241 -3.062 -1.586; H 2.322 -2.182 -0.020; H 0.005 -2.674 -2.988; H 0.799 -1.089 -3.002; H -1.626 -0.908 -3.559; H -2.048 -1.653 -2.008; H -0.585 2.241 -2.028; H -1.139 1.487 -3.565; H 0.425 1.017 -2.817; H -2.580 1.646 -0.901; H -3.105 -0.049 -0.814; H -3.264 0.853 -2.363"}}, {"species": "Co(tmeda)⁺", "spin": "triplet", "⟨S²⟩_in_ωB97M-V": 2.01, "spins_relaxed": ["singlet", "triplet", "quintet"], "starts_relaxed": {"by the learned potential": 22, "by DFT": 4}, "in_ωB97X-D3(BJ)": {"parts": [{"part": "Co", "count": 1, "Hirshfeld_charge_e": 0.33, "Hirshfeld_spin": 1.93}, {"part": "tmeda", "count": 1, "distances_Å": {"Co–N": [2.058, 2.059]}, "Hirshfeld_charge_e": 0.67, "Hirshfeld_spin": 0.07}], "angles_degrees": {"N–Co–N": [92]}, "zero_point_energy_eV": 6.212, "atoms_Å": "Co 0.000 0.000 0.000; C 2.228 -1.408 1.231; N 1.433 -1.477 -0.015; C 2.346 -1.494 -1.176; C 0.569 -2.686 -0.025; C -0.663 -2.523 0.860; N -1.484 -1.347 0.468; C -2.389 -0.970 1.573; C -2.285 -1.643 -0.740; H 2.891 -2.286 1.325; H 1.568 -1.371 2.108; H 2.847 -0.500 1.221; H 1.763 -1.507 -2.108; H 2.973 -0.593 -1.163; H 3.002 -2.382 -1.153; H 0.265 -2.866 -1.066; H 1.142 -3.573 0.300; H -0.360 -2.380 1.907; H -1.269 -3.446 0.824; H -3.077 -1.796 1.825; H -1.801 -0.712 2.465; H -2.985 -0.095 1.276; H -2.871 -0.756 -1.017; H -2.979 -2.483 -0.559; H -1.629 -1.904 -1.582"}}, {"species": "Co(tmeda)⁻", "spin": "triplet", "⟨S²⟩_in_ωB97M-V": 2.01, "spins_relaxed": ["singlet", "triplet", "quintet"], "starts_relaxed": {"by the learned potential": 32, "by DFT": 7}, "in_ωB97X-D3(BJ)": {"parts": [{"part": "Co", "count": 1, "Hirshfeld_charge_e": -0.81, "Hirshfeld_spin": 2.01}, {"part": "tmeda", "count": 1, "distances_Å": {"Co–N": [4.631, 5.271]}, "Hirshfeld_charge_e": -0.19, "Hirshfeld_spin": -0.01}], "angles_degrees": {"N–Co–N": [34]}, "zero_point_energy_eV": 6.098, "atoms_Å": "Co 0.000 0.000 0.000; C 2.317 2.920 -4.769; N 1.912 2.349 -3.503; C 0.926 3.172 -2.826; C 1.435 0.979 -3.618; C 2.441 0.002 -4.221; N 3.786 0.092 -3.666; C 3.802 -0.033 -2.214; C 4.653 -0.889 -4.287; H 1.491 2.938 -5.520; H 3.162 2.354 -5.188; H 2.652 3.959 -4.614; H -0.010 3.293 -3.421; H 1.342 4.175 -2.633; H 0.654 2.712 -1.863; H 0.510 0.925 -4.241; H 1.135 0.639 -2.612; H 2.015 -1.019 -4.081; H 2.522 0.157 -5.311; H 4.843 0.031 -1.859; H 3.368 -0.992 -1.861; H 3.232 0.784 -1.753; H 5.684 -0.768 -3.916; H 4.664 -0.747 -5.380; H 4.338 -1.939 -4.082"}}], "notes_on_the_results": {"doubts": ["ωB97M-V lies 0.49 eV outside the other functionals' range for e⁻ + Co(tmeda) → Co + tmeda⁺ + 2 e⁻ (and over 0.3 eV for 1 more threshold), so the main value is unsure. In smaller compounds of transition metals where it did so, CCSD(T) usually lay towards the others.", "The methods disagree on the spin of Co(tmeda): the doublet is lower in B2GP-PLYP-D3(BJ), by up to 0.25 eV. The relaxed Co(tmeda) is taken as the quartet in every method.", "In B2GP-PLYP-D3(BJ), Co(tmeda) slid away from the electronic state that it started in.", "The lowest state of Co(tmeda)⁺ at the neutral's structure differs from the neutral's by more than one electron's orbital, so a spectrum's first strong band may be another's.", "In ωB97M-V, Co(tmeda) at the anion's structure slid away from the electronic state that it started in."]}, "run_times": ["ωB97X-D3(BJ) relaxations of a neutral species, with its vibrations, and its single points in four functionals and with spin–orbit coupling, and its ions at that structure, its Hartree–Fock orbitals and its dipole in small fields, in PySCF, 2 runs (24 to 25 atoms): 920 to 6,021 s each on 8 vCPUs (AMD EPYC).", "search over the ions' shapes, conformers and spins, with the learned potential OrbMol-v2, 2 runs (24 to 25 atoms): 171 to 220 s each on 4 vCPUs (AMD EPYC).", "ωB97X-D3(BJ) relaxations of a cation, with its vibrations, and its single points in four functionals and with spin–orbit coupling, in PySCF, 3 runs (24 to 25 atoms): 531 to 2,945 s each on 8 vCPUs (AMD EPYC).", "ωB97X-D3(BJ) relaxations of an anion, with its vibrations, and its single points in four functionals and with spin–orbit coupling, in PySCF (25 atoms): 8,571 s on 8 vCPUs (AMD EPYC).", "ωB97X-D3(BJ) relaxations of a neutral species, with its vibrations, and its single points in four functionals and with spin–orbit coupling, and its ions at that structure, its Hartree–Fock orbitals and its dipole in small fields, in PySCF (1 atoms): 77 s on 4 vCPUs (AMD EPYC).", "ωB97X-D3(BJ) relaxations of a cation, with its vibrations, and its single points in four functionals and with spin–orbit coupling, in PySCF (1 atoms): 26 s on 4 vCPUs (AMD EPYC).", "ωB97X-D3(BJ) relaxations of an anion, with its vibrations, and its single points in four functionals and with spin–orbit coupling, in PySCF (1 atoms): 38 s on 4 vCPUs (AMD EPYC).", "ωB97X-D3(BJ) relaxations of an anion, in PySCF (24 atoms): 140 s on 8 vCPUs (AMD EPYC)."]}